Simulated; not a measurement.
{"what": "the Si 2p XPS line at a defect", "defect": "interstitial H", "place": "8.3 Å into the Si from interface 1, squeezed Si(001) under SiO₂", "stack": "SiO₂ on squeezed Si(001)", "series": ["XPS lines: interstitial H beside site 64 in a stack of SiO₂ on Si(001) (model 3), and in stacks of the same bonding, by the stack's biaxial strain"], "model": "The clean cell has 208 atoms and is 10.7 × 10.7 Å in the plane. It repeats 18 Å of Si and 12 Å of amorphous SiO₂, with no vacuum. In the plane the Si is squeezed by 1.5% from r²SCAN's lattice constant (a = 5.444 Å), and the oxide with it. The film is one small, fully bonded network of about 2.2 g/cm³, which stands in for the glass. The channel's atoms with one, two and three bonds to O number 2, 5 and 2 at interface 1, and 2, 5 and 0 at interface 2. The cell has the bonds of a model of SiO₂ on Si(001). That is one of 48 networks that were annealed by switching bonds under a model of springs, with six H atoms on chosen sorts of site. The learned potential PET-MAD relaxed the lowest, and r²SCAN chose among eight for a low energy, a clean gap, a small field in the channel and a usual density. The cell was aged until 47 anneals and pushes with PET-MAD proposed nothing that r²SCAN put 0.01 eV lower. r²SCAN then relaxed its atoms and its period. A real interface has many local structures, and this is only one. The disorder of so small a cell leaves a built-in field of about 0.5 V/nm in the film, in HSE06, which shifts its levels with depth.", "method": "XPS binding energies by ΔSCF in VASP 6.6.1, with plane waves to 420 eV and PAW potentials, in the screened hybrid HSE06, the meta-GGA r²SCAN and the GGA PBEsol, each self-consistent. A binding energy is the total energy with one core electron taken from one atom, less the ground state's, with the atoms held. The valence electrons relax about the hole. The hole is spherical and has no spin, and the other core electrons are frozen, so there are no multiplets, spin–orbit splittings, satellites or widths. The structures were relaxed beforehand in our DFT code's HSE06. The runs have the one k-point (¼, ¼, ¼). The electron leaves the cell, and the hole's periodic images are removed by this study's own solution of Komsa and Pasquarello's model, with the layers' calculated optical permittivities. That leaves a lone hole at its nearest interface, with the thick layer on each side going on for ever, and with any layer of under 8.5 Å between them as it is. No layer has free carriers. The defect has the lowest form that a search found near its site, from starts that were built by rule or proposed by learned potentials. It's named as it was built, and its bonds show what it became. Only a few of the added and near atoms have a hole. Most near ones were picked for a bond to an added atom or for the largest change of their potential in our DFT code, so they aren't typical. Each charge has the spin that a search for lower electronic states found in our DFT code, and keeps it with the hole. Of the charges that stayed at the defect, those given are up to three that HSE06 has lowest as the Fermi level crosses the gap of Si, with the one at its top, and the neutral one of a bare O vacancy. None under −4 was tried, and those over +4 only for some impurities and added protons. The defect's own images are removed by that model too, with static permittivities, and its cell is lined up with the clean stack at the far atoms. The PAW files are H, O and Si_GW. VASP's warning from BRMIX comes once, as a charged cell's run starts from neutral atoms' densities, and is harmless there. Where mixing didn't settle, a run went on by direct minimisation, and any error from FEXCP is that first try's.", "known_errors": "Against measurements, this study's HSE06 values (r²SCAN's at metals) were off on average by 0.32 eV (28.4%) in 55 shifts of atoms at interfaces or defects (with the right sign in 50 of the 51 of 0.3 eV or more), 0.33 eV (12.1%) in 16 shifts between layers (with the right sign in 16 of the 16 of 0.3 eV or more) and 0.42 eV (42% of a typical shift of 1 eV) in 38 lines counted from another element's or from a metal's Fermi level. Our marks are 25% with nine right signs in ten for each of the first two groups, and 0.5 eV for the third. By those, the first misses. Without GeO₂'s values, whose miss led us to change Ge's PAW file, the first group was 0.29 eV (26.6%) off, and the first misses. 49 more measured values have no calculated one. A measured peak's assignment to a bonding is itself often inferred, and some were measured on another shell, as Ga's and Ge's 3d. Of the shifts in the first two groups, Si's 36 were 0.20 eV (10.8%) off. As a test of the frozen core, HSE06's shifts between gas molecules were set against all-electron ΔSCF in PySCF: Si 2p was, on average over 5 shifts, 0.26 eV (12%) too large. In r²SCAN, a cell of twice the area moved six shifts in three clean stacks by up to 0.04 eV (4% of a shift of 1 eV), and a 4 × 4 mesh of k-points by up to 0.01. A shift between two layers includes this model's interface dipole. Its error can only be judged from the band offsets, which have the functional's own error too. Over this study's defects the size checks average 0.02, 0.03 and 0.07 eV at charges 0, ±1 and ±2 (about 9, 3 and 6% of the initial-state changes), though far-reaching forms have none. At ±3 and ±4, where few have one, the correction for the defect's images averages 0.4 eV (25%). No higher charge has one, so those are the least sure. ", "notes": ["No value is given where the hole pulls an empty level under the filled ones, and draws electrons into it, which sudden photoemission need not do. That is so in r²SCAN and PBEsol for Si61 in charge +1 and Si55 in charge +1."], "conventions": "A shift is positive where the binding energy is higher, and counts from a layer's mean line in the clean stack: Si 2p from that of the Si. A mean line is that of the layer's regular inner atoms, with their mean initial state and the mean screening of up to three of them. A shift's initial-state part is that of the core's Kohn–Sham level in the ground state, and its final-state part is the rest, which comes from how the hole is screened. Each binding energy is calculated as a difference from the same line in a gas, and put on an absolute scale by the measured Si 2p at 107.3 eV in SiH₄ (as given in Ozaki, arXiv:1607.05544, 2016). A shift uses no measured value. The valence edge of Si is its bulk's, at the layer's middle in the clean stack, in each functional's own bands, and a crystal's includes spin–orbit coupling. Its distance from this cell's last filled level is our DFT code's, with r²SCAN's for PBEsol. A measurement from the Fermi level is higher by that level's height over the edge. An IAO charge is an atom's charge in our DFT code's intrinsic atomic orbitals, in HSE06, without the hole. Atoms keep their numbers in the clean stack. A depth counts from the plane that divides two layers, which an interface's own atoms can lie on either side of. Both interfaces are squeezed Si(001) under SiO₂. Added atoms follow the last. A change is an atom's binding energy with the defect, less its own in the clean stack. Places in Å count from the defect's centre, with z across the layers. A size check is what a cell of twice the area, relaxed again, would add to a line's initial-state part, going by the potential at that atom in our DFT code's HSE06. The values don't include it.", "mean_lines_of_the_clean_stack": [{"line": "Si 2p", "layer": "Si", "inner_atoms": 72, "of_which_a_hole_counts_in_the_mean": 1, "shift_eV": "the zero", "Si 2p binding energy from the valence edge of Si, eV": {"HSE06": 99.18, "r²SCAN": 99.31, "PBEsol": 99.63}, "standard_deviation_of_their_initial_state_shifts_in_PBEsol_eV": 0.08, "slope_of_the_layer's_initial_state_shifts_along_z_in_PBEsol_eV_per_nm": -0.03, "part of the line that is screening by the other layers, in the continuum model, eV": 0.02}, {"line": "Si 2p", "layer": "amorphous SiO₂", "inner_atoms": 17, "of_which_a_hole_counts_in_the_mean": 3, "shift_eV": {"HSE06": 4.2, "r²SCAN": 4.31, "PBEsol": 3.92}, "Si 2p binding energy from the valence edge of Si, eV": {"HSE06": 103.37, "r²SCAN": 103.62, "PBEsol": 103.55}, "standard_deviation_of_their_initial_state_shifts_in_PBEsol_eV": 0.21, "slope_of_the_layer's_initial_state_shifts_along_z_in_PBEsol_eV_per_nm": 0.63, "part of the line that is screening by the other layers, in the continuum model, eV": -0.21}], "the_same_atoms_in_the_clean_stack": [{"atom": "Si61", "place": "7.7 Å into the Si from interface 1", "bonds_angstrom": {"Si50": 2.321, "Si68": 2.332, "Si69": 2.339, "Si55": 2.346}, "iao_charge": 0.0, "Si 2p shift, eV": {"HSE06": -0.05, "r²SCAN": -0.05, "PBEsol": -0.05}, "parts_of_PBEsol's_shift_eV": {"initial_state": -0.06, "final_state": 0.01}}, {"atom": "Si64", "place": "7.7 Å into the Si from interface 1", "bonds_angstrom": {"Si72": 2.323, "Si56": 2.334, "Si71": 2.338, "Si55": 2.339}, "iao_charge": 0.0, "Si 2p shift, eV": {"HSE06": -0.04, "r²SCAN": -0.04, "PBEsol": -0.03}, "parts_of_PBEsol's_shift_eV": {"initial_state": -0.04, "final_state": 0.01}}, {"atom": "Si55", "place": "8.9 Å into the Si from interface 2", "bonds_angstrom": {"Si64": 2.339, "Si46": 2.34, "Si47": 2.343, "Si61": 2.346}, "iao_charge": 0.0, "Si 2p shift, eV": {"HSE06": 0.01, "r²SCAN": 0.01, "PBEsol": 0.01}, "parts_of_PBEsol's_shift_eV": {"initial_state": 0.02, "final_state": -0.01}}], "with_the_defect": [{"charge": "+1", "net_spin_moment_mu_B": 0, "Fermi levels at which our DFT code's HSE06 has it lowest of the charges that stayed at the defect, in eV over the valence edge of Si where that layer comes nearest, in a gap of 0.95 eV": [0.0, 0.66], "place": "8.1 Å into the Si from interface 1", "new_bonds_angstrom": {"Si55–H209": 1.6, "Si61–H209": 1.59}, "broken_bonds_angstrom": {"Si55–Si61": 3.09}, "atoms_with_a_hole": [{"atom": "Si61", "which": "bonded to the added H", "place": "7.5 Å into the Si from interface 1", "bonds_angstrom": {"H209": 1.585, "Si50": 2.303, "Si68": 2.316, "Si69": 2.325}, "iao_charge": 0.22, "Si 2p shift, eV": {"HSE06": 1.06}, "change_eV": {"HSE06": 1.11}, "size_check_eV": -0.01}, {"atom": "Si64", "which": "2.8 Å from the defect's centre", "place": "7.7 Å into the Si from interface 1", "bonds_angstrom": {"Si56": 2.324, "Si72": 2.326, "Si55": 2.328, "Si71": 2.341}, "iao_charge": 0.0, "Si 2p shift, eV": {"HSE06": 0.35, "r²SCAN": 0.34, "PBEsol": 0.28}, "parts_of_PBEsol's_shift_eV": {"initial_state": 0.3, "final_state": -0.02}, "change_eV": {"HSE06": 0.39, "r²SCAN": 0.37, "PBEsol": 0.32}, "parts_of_PBEsol's_change_eV": {"initial_state": 0.34, "final_state": -0.02}, "size_check_eV": 0.01}, {"atom": "Si55", "which": "bonded to the added H", "place": "8.7 Å into the Si from interface 2", "bonds_angstrom": {"H209": 1.597, "Si46": 2.32, "Si47": 2.32, "Si64": 2.328}, "iao_charge": 0.22, "Si 2p shift, eV": {"HSE06": 1.15}, "change_eV": {"HSE06": 1.13}, "size_check_eV": -0.01}], "near_atoms_angstrom": {"H209": [0.0, 0.0, 0.0], "Si61": [-1.14, 0.92, 0.61], "Si55": [0.62, -0.86, -1.2], "Si64": [1.84, -2.1, 0.35], "Si69": [0.39, 2.13, 1.88], "Si68": [-2.33, -0.64, 1.83], "Si46": [1.83, 0.72, -2.4], "Si50": [-2.28, 2.04, -1.04], "Si47": [-0.97, -2.04, -2.4], "Si78": [1.67, 0.61, 3.09], "Si72": [3.07, -0.69, 1.73], "Si79": [-0.89, -1.95, 3.09], "Si71": [0.46, -3.34, 1.78], "Si62": [1.77, 3.37, 0.43], "Si54": [3.12, 2.01, -0.94], "Si52": [-2.25, -3.35, -0.94], "Si60": [-3.61, -2.0, 0.41]}, "PBEsol's initial-state changes of the near atoms' lines, with no hole, eV": {"Si61 2p": 0.95, "Si55 2p": 0.96, "Si64 2p": 0.34, "Si69 2p": 0.35, "Si68 2p": 0.36, "Si46 2p": 0.37, "Si50 2p": 0.39, "Si47 2p": 0.38, "Si78 2p": 0.31, "Si72 2p": 0.31, "Si79 2p": 0.31, "Si71 2p": 0.3, "Si62 2p": 0.3, "Si54 2p": 0.3, "Si52 2p": 0.29, "Si60 2p": 0.28}}, {"charge": "−1", "net_spin_moment_mu_B": 0, "Fermi levels at which our DFT code's HSE06 has it lowest of the charges that stayed at the defect, in eV over the valence edge of Si where that layer comes nearest, in a gap of 0.95 eV": [0.66, 0.95], "place": "9.0 Å into the Si from interface 1", "new_bonds_angstrom": {"Si64–H209": 1.7}, "atoms_with_a_hole": [{"atom": "Si61", "which": "4.4 Å from the defect's centre", "place": "7.7 Å into the Si from interface 1", "bonds_angstrom": {"Si50": 2.312, "Si55": 2.327, "Si69": 2.333, "Si68": 2.338}, "iao_charge": -0.01, "Si 2p shift, eV": {"HSE06": -0.37, "r²SCAN": -0.36, "PBEsol": -0.32}, "parts_of_PBEsol's_shift_eV": {"initial_state": -0.32, "final_state": 0.0}, "change_eV": {"HSE06": -0.32, "r²SCAN": -0.31, "PBEsol": -0.27}, "parts_of_PBEsol's_change_eV": {"initial_state": -0.27, "final_state": 0.0}, "size_check_eV": 0.0}, {"atom": "Si64", "which": "bonded to the added H", "place": "7.9 Å into the Si from interface 1", "bonds_angstrom": {"H209": 1.704, "Si56": 2.321, "Si55": 2.325, "Si71": 2.33, "Si72": 2.465}, "iao_charge": 0.08, "Si 2p shift, eV": {"HSE06": -0.47, "r²SCAN": -0.46, "PBEsol": -0.41}, "parts_of_PBEsol's_shift_eV": {"initial_state": -0.43, "final_state": 0.02}, "change_eV": {"HSE06": -0.43, "r²SCAN": -0.43, "PBEsol": -0.38}, "parts_of_PBEsol's_change_eV": {"initial_state": -0.38, "final_state": 0.0}, "size_check_eV": -0.03}, {"atom": "Si55", "which": "2.6 Å from the defect's centre", "place": "8.9 Å into the Si from interface 2", "bonds_angstrom": {"Si64": 2.325, "Si46": 2.326, "Si61": 2.327, "Si47": 2.336}, "iao_charge": -0.02, "Si 2p shift, eV": {"HSE06": -0.58, "r²SCAN": -0.56, "PBEsol": -0.48}, "parts_of_PBEsol's_shift_eV": {"initial_state": -0.44, "final_state": -0.04}, "change_eV": {"HSE06": -0.59, "r²SCAN": -0.57, "PBEsol": -0.5}, "parts_of_PBEsol's_change_eV": {"initial_state": -0.46, "final_state": -0.04}, "size_check_eV": 0.0}], "near_atoms_angstrom": {"H209": [0.0, 0.0, 0.0], "Si64": [0.96, 0.95, 1.03], "Si47": [-1.51, 1.19, -1.45], "Si48": [1.18, -1.51, -1.45], "Si63": [-1.49, -1.52, 1.3], "Si55": [-0.22, 2.6, -0.11], "Si56": [2.6, -0.23, -0.12], "Si71": [-0.17, -0.2, 2.71], "Si39": [-0.16, -0.16, -2.81], "Si52": [-2.83, -0.16, -0.06], "Si53": [-0.15, -2.84, -0.07], "Si72": [2.35, 2.35, 2.51], "Si46": [1.17, 3.88, -1.47], "Si43": [3.89, 1.14, -1.48], "Si59": [3.9, -1.55, 1.28], "Si61": [-1.54, 3.92, 1.28], "Si79": [-1.51, 1.21, 3.97]}, "PBEsol's initial-state changes of the near atoms' lines, with no hole, eV": {"Si64 2p": -0.38, "Si47 2p": -0.34, "Si48 2p": -0.34, "Si63 2p": -0.32, "Si55 2p": -0.46, "Si56 2p": -0.45, "Si71 2p": -0.43, "Si39 2p": -0.27, "Si52 2p": -0.27, "Si53 2p": -0.27, "Si72 2p": -0.48, "Si46 2p": -0.24, "Si43 2p": -0.24, "Si59 2p": -0.27, "Si61 2p": -0.27, "Si79 2p": -0.26}}], "agreement_of_the_functionals_on_the_changes": {"margin": 0.1, "all methods": {"on_each_atom's_sign": {"agree": 4, "disagree": 0}, "on_each_pair's_order": {"agree": 6, "disagree": 0}}, "r²SCAN against HSE06": {"on_each_atom's_sign": {"agree": 4, "disagree": 0}, "on_each_pair's_order": {"agree": 6, "disagree": 0}, "mean_difference": 0.0025, "mean_absolute_difference_as_percent_of_the_mean_size": 2.9, "mean_absolute_difference_in_changes_between_atoms_as_percent_of_their_mean_size": 4.3}, "PBEsol against HSE06": {"on_each_atom's_sign": {"agree": 4, "disagree": 0}, "on_each_pair's_order": {"agree": 6, "disagree": 0}, "mean_difference": 0.03, "mean_absolute_difference_as_percent_of_the_mean_size": 15.0, "mean_absolute_difference_in_changes_between_atoms_as_percent_of_their_mean_size": 15.7}}, "median minutes for one hole on 32 CPUs, with each functional starting from the last one's orbitals": {"PBEsol": 2.3, "r²SCAN": 3.1, "HSE06": 11.8}, "run_times": ["single points of the ground state in VASP, in PBEsol, then r²SCAN, then HSE06, 3 runs (208 to 209 atoms): 1,270 to 1,639 s each on 32 vCPUs (AMD EPYC, Intel Xeon).", "single points with a core hole in VASP, in PBEsol, then r²SCAN, then HSE06, 13 runs (208 to 209 atoms): 808 to 1,529 s each on 32 vCPUs (AMD EPYC, Intel Xeon)."]}